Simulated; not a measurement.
{"material": "amorphous SiO₂/largely crystalline HfO₂ with an oxide layer of 50% Ba and 50% Sr", "family": "dipole layers between amorphous silica and largely crystalline hafnia", "design": {"dopant": "Ba", "codopant": "Sr", "share": 50}, "added_cations_1e14_per_cm2": {"Ba": 3.63, "Sr": 3.63}, "method": "Learned potentials made this structure. NEP89 quenched the two films, and PET-MAD relaxed them, and then, with every mass set to 25 u, melted the middle of the stack at 5000 K, held it at 3200 K for 4.5 ps, cooled it to 1400 K in 9 ps and then to 100 K, and relaxed it. r²SCAN at 500 eV (PAW, Γ point, dipole correction) then relaxed it for up to 12 steps, towards 0.12 eV/Å. Atoms tagged 0 stayed where the potentials put them, and those tagged 2 moved as one body. The undoped stacks' and crystalline oxides' values were calculated beforehand in the DFT code, with the same PAW files. A threshold shift is the vacuum step of a blank, which is the same stack with a layer of HfO₂, less this stack's.", "check_against_measurements": "This method missed its check: for six elements, differences between mean shifts were 0.32 V off, where 0.25 was allowed and predicting no change gives 0.44. That supports a large change's direction, and not its size. The other quantities are unchecked. No measured shift was compared for Ba. Measured with Sr alone, in other stacks: the most negative of five caps of unknown dose (Kirsch et al., Applied Physics Letters, 2008), whose shifts were 0.25 to 0.6 V in size (Sivasubramani et al., VLSI Symposium 2007).", "limits": "There is no silicon channel, gate metal or fixed charge, and the layer was put at the interface by hand. The potentials have no explicit long-range electrostatics. PET-MAD's energies favour large dipoles more than r²SCAN's do, so it probably exaggerates differences between layers. The slab's free faces can set its gap. The melt's height is fixed by an assumed volume for each oxide, which the added thickness mostly repeats.", "note": "This is one small glass. Its step scatters from glass to glass by 0.6 to 1.2 V, depending on the layer, so only the mean of many is a prediction. A state's shares are as the DFT code divides it among the atoms, and another division would give other shares.", "zero_of_the_shifts": "The blank only adds HfO₂ to HfO₂, which should shift nothing, yet its vacuum step lies 0.26 ± 0.05 V from that of the stack with no layer, for an unknown cause. So the zero of these shifts is unsure by about that much, and those from the blank were mostly more negative than the measured ones.", "threshold_shift_of_all_cells_V": {"mean": -1.174, "standard_error": 0.09, "cells": 127, "mean_from_the_stack_with_no_layer": -0.912}, "r2SCAN": {"vacuum_step_hafnia_less_silica_eV": -0.398, "slab_gap_eV": 4.008, "highest_filled_state_shares": {"Si": 0.0, "O": 0.93, "Hf": 0.03, "Ba": 0.02, "Sr": 0.02}, "lowest_empty_state_shares": {"Si": 0.02, "O": 0.55, "Hf": 0.13, "Ba": 0.23, "Sr": 0.06}, "threshold_shift_V": -1.082, "largest_force_left_eV_per_angstrom": 0.071, "dopants": {"Ba": {"effective_coordination_number": 5.23, "oxygen_bond_angstrom": 2.66, "share_of_its_oxygens_on_Si": 0.67, "share_of_its_oxygens_on_Hf": 0.43}, "Sr": {"effective_coordination_number": 5.68, "oxygen_bond_angstrom": 2.497, "share_of_its_oxygens_on_Si": 0.47, "share_of_its_oxygens_on_Hf": 0.63}}, "Si_O_Si_bridges": 42, "oxygens_on_one_Si": 12, "O_O_bonds": 0}, "structure_from_the_learned_potentials": {"cell_angstrom": [10.5, 10.5, 29.0], "elements": "Si O Si O O O O O O Si O O Si O O O Si O O O Si O O O Si O O O O O Si O Si Si Si Si Si Si O O O O O Si Si O O O Si O O Si O Si Si O O Si O Si O O O O Si O O O O O Si O O Hf O O O O O O O O Hf Hf O Hf O O Hf O O O O O O O O O Hf Hf Hf Hf Hf Hf Hf O Hf O O O O O Hf Hf Hf Hf O O O Hf O O O Hf O O O Hf O O O O O Hf Hf O O O O Hf O Hf O O O Ba Ba Sr O Sr Ba O O O Sr Sr O Ba O O", "tags": "0010100110000100011111110000010100001110001101101101011001100100011011102112212211121121212121122212121112211112112122112222112222121221121212211111111111111111", "positions_angstrom": [[4.132, 8.754, 5.719], [2.688, 8.373, 5.017], [10.034, 0.169, 13.944], [7.721, 10.191, 6.08], [0.71, 10.108, 14.9], [3.812, 10.216, 6.327], [1.936, 1.716, 5.838], [4.023, 3.273, 9.923], [2.304, 1.705, 16.559], [5.612, 3.394, 6.431], [0.353, 2.418, 7.927], [10.269, 0.332, 6.433], [8.254, 7.881, 8.254], [9.273, 2.716, 10.122], [8.756, 3.938, 7.69], [3.432, 5.638, 8.137], [9.342, 2.672, 8.521], [2.107, 1.595, 10.658], [5.471, 8.972, 10.926], [7.265, 0.366, 11.133], [4.01, 8.309, 11.098], [8.352, 5.003, 10.622], [2.771, 1.193, 13.193], [1.503, 6.301, 9.807], [0.407, 1.832, 6.389], [3.043, 1.366, 8.107], [9.001, 9.326, 8.237], [4.945, 4.82, 6.008], [0.233, 7.231, 5.339], [5.798, 7.307, 14.172], [9.237, 6.753, 5.777], [3.456, 7.969, 9.629], [8.638, 3.799, 6.063], [2.546, 6.866, 8.762], [3.883, 5.871, 6.582], [1.753, 7.31, 5.864], [6.704, 6.758, 15.469], [3.671, 10.355, 13.235], [4.64, 0.797, 10.219], [9.83, 2.774, 5.562], [2.514, 5.866, 5.687], [5.71, 3.415, 8.035], [1.141, 3.174, 12.646], [1.526, 1.717, 12.239], [7.04, 8.724, 5.861], [6.639, 3.049, 10.487], [6.706, 6.522, 11.964], [8.46, 1.379, 8.043], [5.56, 3.804, 9.571], [8.228, 3.215, 12.644], [4.424, 7.41, 6.607], [5.386, 6.303, 12.922], [5.634, 8.903, 5.057], [7.173, 6.07, 10.503], [8.134, 3.432, 11.107], [9.16, 6.843, 7.4], [8.917, 5.226, 5.349], [3.42, 1.719, 9.684], [7.872, 7.38, 9.741], [3.354, 1.25, 6.538], [6.888, 8.104, 7.383], [6.917, 8.247, 16.251], [7.098, 3.296, 5.766], [4.581, 2.198, 6.027], [8.854, 0.055, 7.193], [3.715, 9.863, 14.792], [3.133, 9.327, 12.071], [1.863, 7.658, 7.484], [8.081, 5.99, 15.211], [4.14, 6.99, 12.053], [5.737, 0.069, 11.202], [8.114, 7.74, 5.114], [9.232, 1.59, 23.928], [2.189, 10.289, 16.155], [2.875, 1.491, 20.061], [6.423, 1.588, 23.979], [9.233, 5.092, 23.926], [8.211, 5.128, 20.305], [1.493, 3.339, 22.167], [3.988, 8.589, 23.93], [5.586, 7.587, 18.832], [6.561, 1.676, 16.247], [1.699, 8.518, 18.658], [0.027, 10.337, 23.555], [2.909, 3.564, 18.363], [1.578, 1.907, 18.452], [3.983, 1.595, 23.924], [2.832, 5.088, 20.4], [7.861, 1.59, 22.456], [0.377, 3.535, 18.197], [4.024, 6.838, 21.97], [8.441, 7.09, 18.183], [9.239, 8.591, 23.929], [5.636, 5.842, 16.28], [0.166, 5.094, 20.208], [3.98, 5.092, 23.93], [6.422, 5.088, 23.98], [4.018, 3.346, 21.97], [4.357, 3.328, 19.799], [5.277, 6.839, 23.555], [7.216, 8.704, 18.409], [2.612, 5.09, 22.454], [6.832, 1.654, 18.261], [9.389, 3.367, 19.806], [4.253, 6.673, 19.954], [6.743, 3.34, 22.166], [0.03, 6.839, 23.551], [8.429, 10.358, 18.152], [5.49, 3.193, 18.112], [8.148, 1.56, 20.276], [5.846, 10.228, 18.493], [9.269, 3.338, 21.972], [1.57, 5.119, 18.813], [9.583, 10.472, 19.81], [7.86, 5.09, 22.455], [4.27, 10.448, 19.764], [9.272, 10.338, 21.971], [1.174, 5.09, 23.977], [0.812, 10.418, 18.132], [9.52, 6.834, 19.868], [1.173, 1.588, 23.983], [6.43, 8.591, 23.981], [6.747, 10.338, 22.163], [5.273, 3.34, 23.553], [5.353, 5.045, 20.047], [1.821, 8.335, 16.598], [6.748, 6.841, 22.169], [5.28, 10.338, 23.554], [1.496, 10.34, 22.167], [4.023, 10.336, 21.972], [0.148, 8.667, 20.01], [9.273, 6.841, 21.969], [3.309, 9.878, 18.02], [2.616, 8.59, 22.456], [2.609, 1.59, 22.456], [0.155, 1.682, 19.957], [3.0, 6.689, 18.38], [1.499, 6.841, 22.161], [9.137, 1.238, 14.687], [0.023, 3.338, 23.556], [5.21, 0.266, 12.804], [7.865, 8.59, 22.457], [1.18, 8.588, 23.978], [3.087, 8.609, 20.287], [4.878, 4.872, 13.353], [9.851, 7.812, 15.9], [9.256, 9.553, 11.034], [8.476, 3.441, 14.915], [5.855, 5.417, 9.756], [4.261, 7.842, 16.583], [2.459, 4.902, 11.561], [8.236, 3.149, 18.18], [0.485, 6.796, 18.317], [5.421, 1.607, 20.032], [6.897, 5.177, 18.249], [7.01, 10.421, 14.69], [9.098, 9.382, 13.598], [4.439, 3.294, 15.775], [8.062, 8.63, 20.29], [0.294, 0.635, 12.505]]}, "structure_after_r2SCAN": {"cell_angstrom": [10.5, 10.5, 29.0], "elements": "Si O Si O O O O O O Si O O Si O O O Si O O O Si O O O Si O O O O O Si O Si Si Si Si Si Si O O O O O Si Si O O O Si O O Si O Si Si O O Si O Si O O O O Si O O O O O Si O O Hf O O O O O O O O Hf Hf O Hf O O Hf O O O O O O O O O Hf Hf Hf Hf Hf Hf Hf O Hf O O O O O Hf Hf Hf Hf O O O Hf O O O Hf O O O Hf O O O O O Hf Hf O O O O Hf O Hf O O O Ba Ba Sr O Sr Ba O O O Sr Sr O Ba O O", "tags": "0010100110000100011111110000010100001110001101101101011001100100011011102112212211121121212121122212121112211112112122112222112222121221121212211111111111111111", "positions_angstrom": [[4.132, 8.754, 5.719], [2.688, 8.373, 5.017], [10.288, 0.17, 13.796], [7.721, 10.191, 6.08], [1.016, 10.094, 14.664], [3.812, 10.216, 6.327], [1.936, 1.716, 5.838], [4.108, 3.291, 9.934], [2.6, 1.874, 16.244], [5.612, 3.394, 6.431], [0.353, 2.418, 7.927], [10.269, 0.332, 6.433], [8.254, 7.881, 8.254], [9.323, 2.687, 10.118], [8.756, 3.938, 7.69], [3.432, 5.638, 8.137], [9.342, 2.672, 8.521], [2.25, 1.617, 10.606], [5.596, 8.984, 10.704], [7.482, 0.291, 10.846], [4.136, 8.361, 10.962], [8.44, 4.951, 10.657], [2.987, 1.259, 13.084], [1.515, 6.348, 9.833], [0.407, 1.832, 6.389], [3.043, 1.366, 8.107], [9.001, 9.326, 8.237], [4.945, 4.82, 6.008], [0.233, 7.231, 5.339], [5.974, 7.442, 14.032], [9.237, 6.753, 5.777], [3.487, 7.994, 9.543], [8.638, 3.799, 6.063], [2.546, 6.866, 8.762], [3.883, 5.871, 6.582], [1.753, 7.31, 5.864], [7.036, 6.884, 15.227], [3.925, 10.445, 13.053], [4.817, 0.822, 10.014], [9.83, 2.774, 5.562], [2.514, 5.866, 5.687], [5.71, 3.415, 8.035], [1.294, 3.207, 12.625], [1.702, 1.767, 12.176], [7.04, 8.724, 5.861], [6.709, 3.031, 10.481], [6.813, 6.494, 11.934], [8.46, 1.379, 8.043], [5.643, 3.8, 9.572], [8.261, 3.104, 12.661], [4.424, 7.41, 6.607], [5.477, 6.399, 12.858], [5.634, 8.903, 5.057], [7.282, 6.032, 10.491], [8.202, 3.377, 11.134], [9.16, 6.843, 7.4], [8.917, 5.226, 5.349], [3.542, 1.739, 9.633], [7.953, 7.342, 9.731], [3.354, 1.25, 6.538], [6.888, 8.104, 7.383], [7.309, 8.375, 15.976], [7.098, 3.296, 5.766], [4.581, 2.198, 6.027], [8.854, 0.055, 7.193], [4.059, 9.967, 14.597], [3.309, 9.415, 11.93], [1.863, 7.658, 7.484], [8.386, 6.095, 14.909], [4.27, 7.064, 11.934], [5.943, 0.069, 10.958], [8.114, 7.74, 5.114], [9.694, 1.774, 23.629], [2.485, 10.444, 15.909], [3.314, 1.683, 19.775], [6.885, 1.771, 23.679], [9.695, 5.276, 23.626], [8.661, 5.3, 19.999], [1.955, 3.522, 21.867], [4.45, 8.772, 23.63], [6.032, 7.77, 18.568], [6.948, 1.828, 16.0], [2.125, 8.685, 18.398], [0.489, 10.52, 23.255], [3.352, 3.726, 18.046], [2.006, 2.081, 18.168], [4.445, 1.778, 23.625], [3.282, 5.248, 20.098], [8.322, 1.773, 22.156], [0.814, 3.716, 17.901], [4.486, 7.022, 21.67], [8.879, 7.257, 17.89], [9.701, 8.774, 23.629], [6.0, 5.982, 16.086], [0.617, 5.257, 19.924], [4.442, 5.276, 23.63], [6.884, 5.272, 23.68], [4.48, 3.529, 21.67], [4.791, 3.506, 19.516], [5.739, 7.023, 23.256], [7.654, 8.879, 18.118], [3.074, 5.274, 22.154], [7.258, 1.811, 18.018], [9.83, 3.54, 19.496], [4.695, 6.842, 19.66], [7.205, 3.523, 21.866], [0.492, 7.023, 23.251], [8.852, 10.534, 17.864], [5.946, 3.368, 17.861], [8.585, 1.746, 19.965], [6.267, 10.392, 18.213], [9.731, 3.522, 21.672], [2.013, 5.289, 18.529], [10.023, 10.637, 19.504], [8.322, 5.273, 22.155], [4.69, 10.631, 19.476], [9.734, 10.521, 21.672], [1.635, 5.273, 23.677], [1.206, 10.577, 17.855], [9.958, 6.997, 19.578], [1.635, 1.772, 23.683], [6.891, 8.774, 23.681], [7.208, 10.522, 21.863], [5.734, 3.523, 23.253], [5.792, 5.222, 19.764], [2.228, 8.481, 16.354], [7.21, 7.024, 21.869], [5.742, 10.521, 23.254], [1.958, 10.523, 21.867], [4.485, 10.52, 21.672], [0.587, 8.835, 19.736], [9.735, 7.024, 21.669], [3.694, 10.115, 17.738], [3.077, 8.774, 22.156], [3.071, 1.773, 22.156], [0.59, 1.859, 19.66], [3.434, 6.857, 18.094], [1.961, 7.025, 21.861], [9.446, 1.234, 14.586], [0.485, 3.522, 23.256], [5.437, 0.337, 12.545], [8.327, 8.773, 22.157], [1.642, 8.771, 23.678], [3.533, 8.788, 19.99], [4.882, 5.009, 13.315], [10.247, 7.809, 15.64], [9.557, 9.519, 10.907], [8.758, 3.405, 14.958], [5.962, 5.402, 9.729], [4.67, 8.054, 16.341], [2.608, 4.931, 11.543], [8.687, 3.309, 17.844], [0.918, 6.958, 18.048], [5.854, 1.778, 19.76], [7.329, 5.35, 17.985], [7.268, 10.544, 14.44], [9.337, 9.406, 13.423], [4.773, 3.46, 15.589], [8.508, 8.813, 19.986], [0.494, 0.665, 12.353]]}, "run_times": ["melt and quench of 2 cells with the learned potential PET-MAD, 64 runs (160 atoms): 2,020 to 5,320 s each on 4 vCPUs (AMD EPYC, Intel Xeon).", "r²SCAN relaxation, 127 runs (160 atoms): 115 to 1,219 s each on 16 vCPUs (AMD EPYC, Intel Xeon).", "HSE06 single point, 4 runs (160 atoms): 393 to 486 s each on 16 vCPUs (AMD EPYC)."]}